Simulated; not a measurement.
{"step": "cyclo[C(CH2CH3)CH2CH2CH2CH]* → cyclo[C(CH2CH3)CH2CH2CHCH]* + H*", "face": "RuAl(110)", "about": "Part of a network of reactions for the thermal atomic layer deposition of RuAl on itself. The slab was cut from the crystal at rev-vdW-DF2's lattice (a = 2.993 Å), and is 6.3 Å thick, with its lowest 50% of atoms held and Al and Ru outermost. In rev-vdW-DF2 its surface energy is 42% above that of the lowest face that was tried, (100), at chemical potentials midway between those of the film's equilibria with its two neighbouring solids. In rev-vdW-DF2's tests of this slab with Cl, CO and an adatom, a finer k-mesh than the energies' moved an energy of adsorption by up to 0.007 eV (0.4%), a wider cell (where the site was the same) by 0.01 eV (0.6%), and more held layers by 0.05 eV (2.7%), where the percentages are of those energies' mean size. The clean slab has no moment in rev-vdW-DF2, but r²SCAN+rVV10 has a magnetic state that is 1 meV an atom lower, which isn't used.", "method": "Plane-wave PAW DFT in our DFT code. rev-vdW-DF2 made the structures and vibrations, from starts that learned potentials proposed, and r²SCAN+rVV10, optB88-vdW and RPBE are single points on those structures. optB88-vdW is close kin to rev-vdW-DF2, so their agreement shows little, and RPBE has no dispersion, so it binds large fragments too weakly. A star marks what is adsorbed. Each fragment is alone in its cell on a clean face, where a film that grows is crowded and rough. Energies are electronic, with no zero-point energy unless they say so. The slab is Al32Ru32, with its lowest 32 atoms held, in a cell of 1.01 nm² by 25 Å, with a dipole correction. Its k-mesh is 2×2 shifted for structures and 3×3 for energies, which are extrapolated from a Gaussian smearing of 0.2 eV. Each energy had a search for lower electronic states. rev-vdW-DF2's also tested for a magnet, and the other methods have spin only where it found one. Wavenumbers are with the slab held still, so by the reduced mass the stretch of a bond to one of its atoms is too low, by up to about half where that atom is much the lighter. Reactants and products are each at their lowest found, and apart, from runs that aren't among those timed here. Free molecules and solids were relaxed in rev-vdW-DF2 too, in cells and meshes of their own, and each method has one cutoff for them and the slab. Atoms count as bonded within 1.22 times the sum of their covalent radii plus 0.1 Å, and hollows of different stacking aren't told apart.", "search": "The learned potential PET-MAD began 18 scans and 40 guesses with the bonds half made, and refined the lowest, which it also tried at 24 other places. Another learned potential climbed from 32 copies of the lowest tops. DFT tried 4 of the lowest paths, and a lower one may exist. Moves between sites and conformers are taken to be faster than the step. One calculator jumped between all these structures, which is the likely cause of any warning on its trajectory's energy.", "known_errors": ["Against 15 barriers of small molecules on Ru, Rh, Ir and NiAl, derived from measurements (three are those of functionals that match molecular beams, one of them RPBE), the mean absolute error was 0.41 eV (46% of the mean size) in rev-vdW-DF2, 0.50 (55%) in r²SCAN+rVV10, 0.35 (39%) in optB88-vdW and 0.16 (18%) in RPBE. On average rev-vdW-DF2 put the 7 from the gas 0.56 eV (77%) too low, the 5 splittings on the surface 0.29 eV (31%) too low and the 3 recombinations 0.28 eV (22%) too high. In rev-vdW-DF2, 29 differences between them of over 0.2 eV (0.87 on average) were 58% off, and 86% had the right sign. So rev-vdW-DF2 missed our pass mark (0.2 eV and 25%, with differences under 50% off and 85% right in sign). RPBE met it. Trends between faces are barely tested. No measured case had a halogen, a precursor or a large ligand, or was on Mo or a silicide.", "A random 162 steps were searched again on PET-MAD alone, about three times as hard and from another seed. In rev-vdW-DF2 its top was over 0.1 eV lower (about 14% of a typical barrier) in 24, and that much higher in 11. Only 10 of the lower ones were converged saddles that lead to the products, and those were at most 0.5 eV lower.", "As a test of the program alone, VASP made r²SCAN+rVV10 single points on the same structures for 1099 steps of smaller fragments without spin. Its barriers differed from our DFT code's by a mean 0.004 eV (0.6% of their mean size), and by at most 0.03."], "outcome": "The top is a saddle that was converged on DFT's forces, with a negative curvature along its mode. DFT relaxations from its two sides gave the structures before and after it. Those could stop at 0.05 eV/Å, so either may be a shelf and no true minimum.", "top_above_the_reactants_eV": {"rev-vdW-DF2": 0.33, "r²SCAN+rVV10": 0.3, "optB88-vdW": 0.42, "RPBE": 0.42, "range": "0.12 eV, 33% of their mean size (0.12 eV without RPBE)"}, "top_above_the_free_molecule_eV": {"rev-vdW-DF2": -1.11, "r²SCAN+rVV10": -1.31, "optB88-vdW": -0.97, "RPBE": 0.57, "range": "1.88 eV, 190% of their mean size (0.34 eV without RPBE)", "signs": "differ, but only by RPBE's"}, "reaction_energy_eV": {"rev-vdW-DF2": -0.41, "r²SCAN+rVV10": -0.56, "optB88-vdW": -0.29, "RPBE": -0.31, "range": "0.27 eV, 69% of their mean size (0.27 eV without RPBE)", "signs": "agree"}, "rates": {"about": "By transition-state theory, at kT/h over the highest in free energy of the top and the two sides, with no tunnelling, diffusion or count of equivalent paths. Where two fragments meet, a constant is per site, and is to be multiplied by both coverages. The adsorbate's atoms vibrate harmonically on a rigid slab, with imaginary modes and those under 50 cm⁻¹ raised to that, which understates the entropy of what is loosely bound.", "°C": [200, 300, 400], "forward": {"rev-vdW-DF2_zero_point_change_to_the_top_eV": -0.13, "rev-vdW-DF2_prefactor_over_the_top_at_300_°C_per_s": "6.8e+12", "log10_rate_constant_per_s": {"rev-vdW-DF2": [10.7, 11.1, 11.4], "r²SCAN+rVV10": [11.0, 11.4, 11.7], "optB88-vdW": [9.7, 10.3, 10.8], "RPBE": [9.7, 10.3, 10.7], "range": [1.3, 1.1, 1.0], "range_without_RPBE": [1.3, 1.1, 0.9]}}, "backward": {"rev-vdW-DF2_zero_point_change_to_the_top_eV": 0.02, "rev-vdW-DF2_prefactor_over_the_top_at_300_°C_per_s": "1.3e+13", "log10_rate_constant_per_s": {"rev-vdW-DF2": [5.0, 6.4, 7.5], "r²SCAN+rVV10": [3.7, 5.4, 6.6], "optB88-vdW": [5.3, 6.7, 7.7], "RPBE": [5.0, 6.5, 7.5], "range": [1.6, 1.3, 1.1], "range_without_RPBE": [1.6, 1.3, 1.1]}}, "from_the_gas": {"about": "Of an ideal gas that is trapped at every collision, and then either leaves or takes this step, on 15 sites a nm².", "collisions_per_site_and_s_at_10_Pa": [8200.0, 7500.0, 6900.0], "log10_chance_per_collision": {"rev-vdW-DF2": [0.0, 0.0, 0.0], "r²SCAN+rVV10": [0.0, 0.0, 0.0], "optB88-vdW": [0.0, 0.0, 0.0], "RPBE": [-10.3, -9.4, -8.7], "range": [10.3, 9.4, 8.7], "range_without_RPBE": [0.0, 0.0, 0.0]}}}, "in_rev-vdW-DF2": {"apart": {"cyclo[C(CH2CH3)CH2CH2CH2CH]*": "C to 1 Ru (×2); H to 1 Ru", "cyclo[C(CH2CH3)CH2CH2CHCH]*": "C to 1 Ru (×2); C to 2 Ru; H to 1 Ru", "H*": "H to 2 Ru"}, "along_the_path": {"before": {"eV_against_the_top_on_the_structures_mesh": -0.32, "parting_C11–H13_Å": 1.14, "bonded": "C to 1 Ru (×2)"}, "top": {"eV_against_the_top_on_the_structures_mesh": 0.0, "parting_C11–H13_Å": 1.52, "bonded": "C to 1 Ru (×3); H to 1 Ru"}, "after": {"eV_against_the_top_on_the_structures_mesh": -0.63, "parting_C11–H13_Å": 2.57, "bonded": "C to 1 Ru (×3); H to 1 Al and 2 Ru"}}, "at_the_top": {"bonds_to_the_slab_Å": {"C8–Ru(s)": [2.19], "C9–Ru(s)": [2.35], "C11–Ru(s)": [2.27], "H13–Ru(s)": [1.66]}, "own_bonds_Å": {"C1–C5": 1.52, "C5–C8": 1.52, "C8–C9": 1.46, "C9–C11": 1.49, "C11–C14": 1.54, "C8–C17": 1.54, "C14–C17": 1.55}, "bader_charge_e": -0.48, "bader_charges_e": {"C1": 0.03, "C5": 0.06, "C8": -0.1, "C9": -0.23, "C11": -0.1, "C14": 0.02, "C17": 0.03}, "work_function_eV": {"clean": 4.91, "with_it": 4.02}, "d_band_centre_of_the_bonded_atoms_when_clean_eV": -0.83, "largest_move_of_a_slab_atom_Å": 0.18, "wavenumbers_cm-1": "819i 57 68 99 141 161 197 216 223 280 335 395 432 481 568 615 694 732 777 795 886 913 953 961 984 1009 1033 1050 1081 1096 1150 1159 1190 1226 1239 1241 1271 1294 1314 1320 1355 1411 1420 1428 1439 1859 2654 2847 2858 2894 2905 2929 2958 2969 2970 3000 3020", "structure_Å": "C1 0.00 0.00 3.10; H2 0.85 -0.60 3.46; H3 -0.10 0.90 3.72; H4 0.29 0.38 2.08; C5 -1.30 -0.79 3.05; H6 -1.60 -1.00 4.10; H7 -2.10 -0.17 2.61; C8 -1.22 -2.14 2.33; C9 -2.49 -2.78 2.00; H10 -3.41 -2.23 2.22; C11 -2.50 -4.23 2.36; H12 -3.35 -4.51 2.99; H13 -2.68 -5.46 1.50; C14 -1.12 -4.53 2.98; H15 -1.25 -5.00 3.97; H16 -0.55 -5.27 2.38; C17 -0.37 -3.18 3.09; H18 -0.32 -2.87 4.15; H19 0.67 -3.26 2.73; Ru(s) -1.20 -2.12 0.14; Ru(s) -2.92 -4.52 0.15"}}, "notes": ["In RPBE the reactant lies above the free molecule at this structure, so that method's rates here mean little.", "No barrier was sought between the gas and its adsorbed state."], "run_times": ["a search for a fragment's poses with the learned potential PET-MAD (83 atoms): 568 s on 16 vCPUs (AMD EPYC).", "a search for a step's saddles with the learned potential PET-MAD (83 atoms): 775 s on 16 vCPUs (AMD EPYC).", "rev-vdW-DF2 search for a saddle and its ends in our DFT code, with the learned potential PET-MAD choosing the steps, 2 runs (83 atoms): 233 to 739 s each on 16 vCPUs (AMD EPYC, Intel Xeon).", "rev-vdW-DF2 relaxation of a slab in our DFT code (64 atoms): 22 s on 16 vCPUs (AMD EPYC).", "rev-vdW-DF2 single point on a slab in our DFT code, with a search for lower electronic states, 3 runs (64 to 83 atoms): 15 to 615 s each on 16 vCPUs (AMD EPYC, Intel Xeon).", "r²SCAN+rVV10 single point on a slab in our DFT code, with a search for lower electronic states, 2 runs (64 to 83 atoms): 200 to 202 s each on 16 vCPUs (Intel Xeon).", "optB88-vdW single point on a slab in our DFT code, with a search for lower electronic states, 2 runs (64 to 83 atoms): 29 to 121 s each on 16 vCPUs (AMD EPYC, Intel Xeon).", "RPBE single point on a slab in our DFT code, with a search for lower electronic states, 2 runs (64 to 83 atoms): 24 to 30 s each on 16 vCPUs (AMD EPYC).", "searches for saddles and their ends with a learned potential, and not DFT (83 atoms): 11 s on one shared H100.", "rev-vdW-DF2 force constants of an adsorbate by finite differences in our DFT code, 4 runs (83 atoms): 445 to 1,233 s each on 16 vCPUs (AMD EPYC, Intel Xeon)."]}